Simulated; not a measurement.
{"fragment": "CO2", "formula": "CO2", "face": "HfSi(210)", "about": "Part of a network of reactions for the thermal atomic layer deposition of HfSi on itself. The slab was cut from the crystal at rev-vdW-DF2's lattice (a = 6.878, b = 3.778, c = 5.234 Å), and is 6.0 Å thick, with its lowest 42% of atoms held and Si outermost. In rev-vdW-DF2 it had the lowest surface energy of 39 endings of 9 low-index faces that aren't polar, each in its smallest cell, at chemical potentials midway between those of the film's equilibria with its two neighbouring solids. In rev-vdW-DF2's tests of this slab with Cl, CO and an adatom, a finer k-mesh than the energies' moved an energy of adsorption by up to 0.004 eV (0.2%), a wider cell (where the site was the same) by 0.009 eV (0.5%), and more held layers by 0.07 eV (4.1%), where the percentages are of those energies' mean size.", "method": "Plane-wave PAW DFT. rev-vdW-DF2 made the structures and vibrations, from starts that learned potentials proposed, and r²SCAN+rVV10, optB88-vdW and RPBE are single points on those structures. optB88-vdW is close kin to rev-vdW-DF2, so their agreement shows little, and RPBE has no dispersion, so it binds large fragments too weakly. A star marks what is adsorbed. Each fragment is alone in its cell on a clean face, where a film that grows is crowded and rough. Energies are electronic, with no zero-point energy unless they say so. The slab is Hf24Si24, with its lowest 20 atoms held, in a cell of 1.07 nm² by 20 Å, with a dipole correction. Its k-mesh is 2×2 shifted for structures and 3×3 for energies, which are extrapolated from a Gaussian smearing of 0.2 eV. Each energy had a search for lower electronic states. rev-vdW-DF2's also tested for a magnet, and the other methods have spin only where it found one. Free molecules and solids were relaxed in rev-vdW-DF2 too, in cells and meshes of their own, and each method has one cutoff for them and the slab. Atoms count as bonded within 1.22 times the sum of their covalent radii plus 0.1 Å, and hollows of different stacking aren't told apart. Wavenumbers are with the slab held still, so by the reduced mass the stretch of a bond to one of its atoms is too low, by up to about half where that atom is much the lighter.", "search": "The learned potential PET-MAD relaxed 112 starts, which were made by docking it at random sites. It then tried 64 changes to the lowest. Another learned potential relaxed 144 more starts. DFT relaxed 5 of the proposed structures.", "known_errors": ["Against 9 binding energies of H, O and small molecules on Ru, Rh and Ir, derived from measurements, the mean absolute error was 0.33 eV (29% of the mean size) in rev-vdW-DF2, 0.49 (43%) in r²SCAN+rVV10, 0.33 (29%) in optB88-vdW and 0.29 (25%) in RPBE. In rev-vdW-DF2, all of them were too strong. RPBE's error is mostly that of NH₃ and two alkanes, which it binds too weakly or not at all. In rev-vdW-DF2, 7 differences between them of over 0.2 eV (0.61 on average) were 25% off, and 100% had the right sign. So rev-vdW-DF2 missed our pass mark (0.2 eV and 25%, with differences under 50% off and 85% right in sign). Trends between faces are barely tested. No measured case had a halogen, a precursor or a large ligand, or was on Mo or a compound.", "A random 75 early fragments were searched again, about three times as hard and from another seed. In rev-vdW-DF2 that found a state over 0.1 eV lower (3% of a mean formation energy) in 6 of them, by at most 0.8 eV. The larger ones among them had had about 50 to 65 starts on PET-MAD, where later ones have 112."], "first_starts_that_became_something_else_on_PET-MAD": {"CO* + O*": 27}, "adsorption_energy_eV": {"reaction": "CO2(g) → CO2*", "rev-vdW-DF2": -1.38, "r²SCAN+rVV10": -1.51, "optB88-vdW": -1.41, "RPBE": -0.58, "range": "0.93 eV, 76% of their mean size (0.13 eV without RPBE)", "signs": "agree"}, "formation_energy_eV": {"reaction": "2 H2O(g) + CH4(g) → CO2* + 4 H2(g)", "rev-vdW-DF2": 0.6, "r²SCAN+rVV10": 0.82, "optB88-vdW": 0.47, "RPBE": 1.44, "range": "0.97 eV, 117% of their mean size (0.35 eV without RPBE)", "signs": "agree"}, "desorption": {"about": "Whole, by detailed balance with an ideal gas, assuming that every collision sticks with no barrier, on 15 sites a nm². It may react sooner. The adsorbate's atoms vibrate harmonically on a rigid slab, with imaginary modes and those under 50 cm⁻¹ raised to that, which understates the entropy of what is loosely bound.", "°C": [200, 300, 400], "rev-vdW-DF2_zero_point_change_on_adsorbing_eV": 0.01, "free_energy_of_adsorption_at_10_Pa_eV": {"rev-vdW-DF2": [-0.2, 0.05, 0.29], "r²SCAN+rVV10": [-0.33, -0.08, 0.16], "optB88-vdW": [-0.23, 0.02, 0.26], "RPBE": [0.6, 0.84, 1.09]}, "log10_rate_constant_per_s": {"rev-vdW-DF2": [2.0, 4.5, 6.2], "r²SCAN+rVV10": [0.6, 3.3, 5.2], "optB88-vdW": [1.7, 4.2, 6.0], "RPBE": [10.5, 11.5, 12.2], "range": [9.9, 8.2, 7.0], "range_without_RPBE": [1.4, 1.2, 1.0]}}, "in_rev-vdW-DF2": {"bonded": "O to 1 Hf (×2); C to 2 Hf", "bonds_to_the_slab_Å": {"O1–Hf(s)": [2.18], "C2–Hf(s)": [2.29, 2.33], "O3–Hf(s)": [2.26]}, "own_bonds_Å": {"O1–C2": 1.27, "C2–O3": 1.26}, "bader_charge_e": -1.14, "bader_charges_e": {"O1": -1.12, "C2": 1.13, "O3": -1.14}, "work_function_eV": {"clean": 4.4, "with_it": 4.89}, "d_band_centre_of_the_bonded_atoms_when_clean_eV": 1.43, "largest_move_of_a_slab_atom_Å": 0.23, "wavenumbers_cm-1": "112 179 222 307 349 426 716 1161 1581", "poses_and_their_eV_above_it_on_the_structures_mesh": [["O to 1 Hf (×2); C to 2 Hf", 0.0], ["O to 1 Hf (×2); C to 2 Hf and 1 Si", 0.03], ["O to 1 Hf (×2); C to 2 Hf", 0.12], ["O to 1 Hf (×2); C to 3 Hf", 0.49]], "structure_Å": "O1 0.00 0.00 1.79; C2 1.07 -0.35 1.18; O3 2.12 -0.90 1.59; Hf(s) -0.49 0.44 -0.29; Hf(s) 2.40 -0.87 -0.65"}, "run_times": ["a search for a fragment's poses with the learned potential PET-MAD (51 atoms): 305 s on 16 vCPUs (AMD EPYC).", "relaxations with a learned potential, and not DFT (51 atoms): 18 s on one shared H100.", "rev-vdW-DF2 relaxation of a slab, 6 runs (48 to 51 atoms): 43 to 139 s each on 16 vCPUs (AMD EPYC, Intel Xeon).", "rev-vdW-DF2 single point on a slab, with a search for lower electronic states, 4 runs (48 to 51 atoms): 19 to 487 s each on 16 vCPUs (AMD EPYC, Intel Xeon).", "r²SCAN+rVV10 single point on a slab, with a search for lower electronic states, 2 runs (48 to 51 atoms): 115 to 219 s each on 16 vCPUs (AMD EPYC, Intel Xeon).", "optB88-vdW single point on a slab, with a search for lower electronic states, 2 runs (48 to 51 atoms): 36 to 55 s each on 16 vCPUs (AMD EPYC, Intel Xeon).", "RPBE single point on a slab, with a search for lower electronic states, 2 runs (48 to 51 atoms): 21 to 28 s each on 16 vCPUs (AMD EPYC).", "rev-vdW-DF2 force constants of an adsorbate by finite differences in the DFT code (51 atoms): 193 s on 16 vCPUs (AMD EPYC)."]}